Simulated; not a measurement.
{"formula": "BaSr2Ir", "space_group": "Cm", "property": "Mössbauer parameters", "of": {"nucleus": "193Ir"}, "method": {"name": "r²SCAN+rVV10", "program": "dft", "known_error": "These runs use's own PAW data, which differ from the ground state's."}, "notes": ["Spin–orbit coupling is left out, which can move the gradients at and beside Ir. In our tests it moved some heavy elements' by next to nothing, and Bi's in Bi₂Se₃ by over half."], "values": {"sites": {"Ir": {"isomer_shift_mm_per_s": 3.03, "quadrupole_splitting_mm_per_s": -0.8, "Vzz_1e21_V_per_m2": -5.11, "asymmetry": 0.34, "Vzz_axis": "at 87° to its shortest bond (to Ba)"}}}, "structure": {"cell": {"a": 7.562, "b": 13.028, "c": 7.183, "beta": 90.5}, "sites": [["Ba", "4b", 0, 0.1733, 0], ["Sr", "2a", 0.1861, 0, 0.457], ["Sr", "2a", 0.4772, 0, 0.0023], ["Sr", "4b", 0.154, 0.3264, 0.4548], ["Ir", "4b", 0.3278, 0.168, 0.2232]], "relaxed_in": "r²SCAN+rVV10", "starting_structure": "a calculated one from the Alexandria database"}, "ground_state": {"method": "r²SCAN+rVV10", "program": "dft", "energy_above_hull_meV_per_atom": 69, "magnetic_order": null}, "notes_on_the_results": {"notes": ["The parameters are for atoms at rest. Velocities are for the γ ray of 73 keV. The splitting has the sign of eQVzz, for the ground level's tabulated quadrupole moment Q of +751 mb (Stone, IAEA, INDC(NDS)-0833, 2021).", "By Löwdin's projections in the DFT code, Ir's d orbitals hold 8.39 electrons, and dxy + dx²−y² − (dxz + dyz)/2 − dz² is −0.03, with z along the axis of Vzz. These counts move charge from anions to cations, so they compare only between sites with like neighbours, and to about 0.03 electron. A positive imbalance makes Vzz more positive, but uneven p orbitals, which aren't counted, often outweigh it.", "The isomer shift is against Ir metal, from the density at the nucleus by a straight line that is fitted to the measured shifts of 7 sites. So few sites make the known error itself unsure, and five of them are complex ions, which we calculated in salts of our own choice.", "The remaining notes are on the crystal's structure and ground state.", "Another structure of this formula, one from Alexandria in space group Cmcm, lies 27 meV per atom below the crystal."]}, "run_times": {"this_property": ["r²SCAN+rVV10 single point with electric field gradients (8 atoms, 1,152 k-points): 95 s on 16 vCPUs (Intel Xeon).", "r²SCAN+rVV10 single point with electric field gradients on a coarser k-mesh as a check (8 atoms, 576 k-points): 98 s on 4 vCPUs (Intel Xeon).", "r²SCAN+rVV10 single point (8 atoms, 256 k-points): 54 s on 16 vCPUs (Intel Xeon).", "Together these used 46 vCPU-minutes."]}}